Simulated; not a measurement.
{"formula": "KN3", "space_group": "I4/mcm", "property": "the electronic and static permittivities, Born charges and optical vibrations at Γ", "method": {"name": "the dielectric response, starting from the crystal as relaxed in B3LYP", "program": "our DFT code", "run_in": "B3LYP", "as_run": ["Our DFT code calculated the response to a field and the vibrations at Γ by perturbation theory in B3LYP, for the relaxed crystal."], "by_quantity": ["birefringence: B3LYP, of the electrons alone, at long wavelengths; in size", "refractive index: B3LYP, of the electrons alone, at long wavelengths"], "in_general": "Perturbation theory gives the electronic permittivity and, except in most magnets, the Born charges. Where it can't take the ground state's functional, another stands in. Harmonic vibrations give the ions' part. Against measurements, r²SCAN's electronic permittivity was typically 5% off (HSE06's 2%), at worst 31% high or 66% low, and the top frequency 3%. Across 120 crystals, r²SCAN's static permittivity was typically 4% off below 20, and 21% above. Our DFT code gives the electrons' response and force constants. A repeat uses VASP. Our own scripts take slopes where runs give only forces or Berry phases, impose symmetry and sum rules, find the modes, and apply Gonze and Lee's formulas."}, "notes": ["Our DFT code calculated the response to a field and the vibrations at Γ by perturbation theory in B3LYP, for the relaxed crystal."], "values": {"electronic_permittivity": 2.36, "static_permittivity": 6.2, "refractive_index": 1.538, "birefringence": 0.213, "lowest_optical_vibration_at_Γ_in_cm⁻¹": 89, "highest_vibration_at_Γ_without_the_longitudinal_shift_in_cm⁻¹": 2101, "highest_vibration_at_Γ_with_the_longitudinal_shift_in_cm⁻¹": 2169}, "structure": {"cell": {"a": 6.211, "c": 7.241}, "sites": [["K", "4a", 0, 0, 0.25], ["N", "4d", 0, 0.5, 0], ["N", "8h", 0.1332, 0.6332, 0]], "relaxed_in": "B3LYP", "starting_structure": "a measured one from the Crystallography Open Database"}, "notes_on_the_results": {"notes": ["Electronic permittivity ε∞, with the ions held: 2.58 in the plane of a and b and 1.94 along c, with a mean of 2.36. Well below the gap and above the vibrations, the mean gives a refractive index of 1.538, and the birefringence is 0.213, with the lower index for a field along c.", "Born charges in e, as means over directions: K +1.21, N1 +1.33 (principal values −0.05, +0.01 and +4.04), N2 −1.27 (principal values −2.64, −0.62 and −0.55).", "Static permittivity, with the ions free and the cell held: 6.47 in the plane of a and b and 5.52 along c, with a mean of 6.16. Of the 3.79 that the ions add to the mean, 2.45 comes from the vibration at 123 cm⁻¹ (kinetic energy 51% K and 49% N) and 1.19 from that at 114 cm⁻¹ (52% K and 48% N). The polar vibrations' mean frequency, weighted by what each adds and taken over inverse squares, is 122 cm⁻¹.", "Optical vibrations at Γ, without the longitudinal shift, in cm⁻¹: 89, 100 (×2), 114*, 123* (×2), 137 (×2), 138, 139, 147* (×2), 193, 674*, 679* (×2), 680, 1387, 1389, 2101* (×2). Those marked * are infrared-active. The lowest one's kinetic energy is 100% N, and the highest one's 100% N. With the field that a long polar wave brings, the highest frequency in any direction is 2169 cm⁻¹."]}, "run_times": {"this_calculation": ["Our DFT code, B3LYP DFPT Γ-point phonons with their ground state (8 atoms, 4×4×4 k-mesh): 2.7 min on 16 vCPUs (AMD EPYC).", "Our DFT code, B3LYP single point (8 atoms, 16 k-points): 6 s on 16 vCPUs (AMD EPYC).", "Our DFT code, B3LYP DFPT permittivity and Born charges with their ground state (8 atoms, 16 k-points): 29 s on 16 vCPUs (AMD EPYC).", "Together these used 52 vCPU-minutes."]}}